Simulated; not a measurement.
{"formula": "CuIn2PS2", "space_group": "I-4m2", "property": "point defect", "of": {"defect": "N on S's site"}, "method": {"name": "r²SCAN supercell at one k-point, searched from several starting structures in PBEsol, corrected for its size, and set against HSE06's band edges", "program": "VASP 6.6.1, with our DFT code for the band edges and the permittivity, and pydefect 0.10.1 for the correction", "known_error": "Twenty-four acceptors' levels were 0.26 eV from measured ones on average, and mostly too deep, and localised holes were up to 0.8 eV too deep; formation energies were 0.5 eV off for Schottky and Frenkel pairs, nearly all in halides, and a like calculation of neutral oxygen vacancies was 0.8 eV off."}, "notes": ["N₂ is taken as no richer than at 1000 K and 1 bar, and all else is at 0 K.", "Only the nearest neighbours are listed, so longer bonds may be left out.", "The remaining notes are on the crystal's structure and ground state.", "r²SCAN puts Cu's and Ag's filled d levels too high, so such a compound's gap is typically 0.6 to 1.1 eV too narrow, and can close."], "caution": "Some of these results are doubtful; see the notes after them.", "structure": {"cell": {"a": 4.039, "c": 16.707}, "sites": [["Cu", "2a", 0, 0, 0], ["In", "4e", 0, 0, 0.3409], ["P", "2c", 0, 0.5, 0.25], ["S", "4f", 0, 0.5, 0.5699]], "relaxed_in": "r²SCAN", "starting_structure": "a calculated one, made by putting other elements into a structure from the Materials Project or the Crystallography Open Database and relaxing it with the learned potential PET-OMat"}, "values": {"host_band_gap_eV": 0.98, "stable_charges": [0, -1], "further_charges_may_be_stable": true, "transition_levels": [{"charges": "0/-1", "above_valence_band_eV": 0.49, "below_conduction_band_eV": 0.49, "kind": "hole localised at the defect"}], "formation_energy_with_fermi_level_at_valence_band_top_eV": {"0": 2.91, "-1": 3.39}, "formation_energy_with_fermi_level_in_mid_gap_eV": 2.91, "growth_for_these_energies": {"favours_the_defect": "most", "chemical_potentials_from_elements_at_0_K_eV": {"N": -1.03, "S": -1.16}, "in_equilibrium_with": ["the phases into which the crystal would decompose, in its place", "elemental Cu", "N₂ gas at 1000 K and 1 bar", "solid CuInS₂ from the Materials Project", "solid InS from the Materials Project"]}, "unpaired_electrons": {"0": 1, "-1": 0}, "capture_of_a_carrier": {"charge_before": 0, "captures": "electron", "zero_phonon_line_eV": 0.49, "relaxation_energy_eV": 0.16, "mean_phonon_energy_meV": 23, "huang_rhys_factor": 6.9, "classical_barrier_to_nonradiative_capture_eV": 0.18, "emission_peak_if_radiative_eV": 0.33, "emission_width_at_300_K_eV": 0.22}}, "ground_state": {"method": "r²SCAN", "program": "our DFT code", "energy_above_hull_meV_per_atom": 16, "magnetic_order": "none"}, "notes_on_the_results": {"notes": ["Charges from +1 to −1 were calculated, in a supercell of 54 atoms whose images lie 12.0 Å apart. There, at one mean-value k-point, away from Γ, VASP relaxed ten defect structures with PBEsol, and then, with r²SCAN, the best at each charge that the defect held. A relaxation stops, often at its first step in the second functional, once it is predicted to gain under 4 meV more in the first or 8 meV in the second, and that gain is counted. One that runs out of steps may have up to 50 meV left. The size correction (after Kumagai and Oba) uses a static permittivity of 11.1 to 11.8 by axis, from our DFT code's perturbation theory with r²SCAN. That functional gives this crystal a direct gap of only 0.22 eV, so the permittivity is a rough one, from a coarse k-mesh that avoids the points of high symmetry.", "Aligned by the mean electrostatic potential, HSE06's valence-band top lies 0.64 eV below r²SCAN's, and its conduction-band bottom 0.10 eV above r²SCAN's, whose gap is 0.24 eV with the supercell's settings. Unless it is said below, a deep level stays put while those edges move, so its depth changes by that edge's shift.", "At the level (0/−1) the hole is localised on a pair of Cu that were 3.41 Å apart. Its energy is taken from the orbital that it empties, in the distorted cell with that orbital filled, since r²SCAN would spread it out, and moves with the valence-band top from r²SCAN to HSE06. It isn't known whether the defect can turn positive, since no starting structure put a second hole into the first one's distortion.", "At a charge of −1, it has 2 Cu at 1.98 Å and 2 In at 2.14 Å, where S had 2 Cu at 2.33 Å and 2 In at 2.51 Å. At a charge of 0 the defect has the localised hole. It is shared by two Cu, which close from 3.41 to 3.15 Å and hold 33% of its orbital each.", "These energies put the crystal 16 meV per atom above its competing phases of other formulas, which is within the functional's error, so it is taken as level with them, which narrows the chemical potentials' range or fixes them.", "At a charge of 0 the defect can capture an electron from the conduction-band bottom, which frees 0.49 eV. The atoms then move, by 3.0 amu^½ Å in mass-weighted distance, and give 0.16 eV to phonons, so the emission peaks at 0.33 eV. Of that relaxation, 0.07 eV is the correction for the cell's size, mostly for the ions' polarisation beyond it. The motion and its forces are only those within the cell. By the forces that set off that motion, the phonons' mean energy is 23 meV, and so the Huang–Rhys factor is 6.9. That makes the band 0.14 eV wide at half its height in the cold, and 0.22 eV at 300 K. The two states' parabolas cross 0.18 eV up, which is the classical barrier to capture without light. Any error in HSE06's gap passes into these energies. Stiff modes rule the phonons' mean energy, so the Huang–Rhys factor is a lower bound. In our tests in GaN, this method's emission peaks were 0.15 to 0.9 eV too low.", "With the Fermi level at the valence-band top, the formation energy is 4.80 eV at a charge of +1. By these runs that charge is never stable, and in a larger cell the defect may not keep it."]}, "run_times": {"this_property": ["Our DFT code, r²SCAN single point (6 atoms, 64 k-points): 7 s on 4 vCPUs (AMD EPYC).", "Our DFT code, HSE06 single point with band energies, 2 runs (6 atoms, 147 k-points): 39 s (bands at 1 k-point) and 53 s (bands at 3 k-points) on 16 vCPUs (AMD EPYC).", "Our DFT code, HSE06 single point (6 atoms, 147 k-points): 48 s on 16 vCPUs (Intel Xeon).", "Our DFT code, r²SCAN single point with band energies (6 atoms, 147 k-points, bands at 4 k-points): 7 s on 4 vCPUs (AMD EPYC).", "Our DFT code, r²SCAN DFPT permittivity and Born charges with their ground state (6 atoms, 64 k-points): 2.6 min on 4 vCPUs (AMD EPYC).", "Our DFT code, r²SCAN DFPT Γ-point phonons with their ground state (6 atoms, 64 k-points): 11 min on 4 vCPUs (AMD EPYC).", "pydefect, finite-size charge corrections, 13 runs: 2 to 3 s each on 4 vCPUs, summing to 29 s.", "Its runs, timed or not, include those on the perfect crystal, and any on an element, but not those behind its hull of competing phases."]}}